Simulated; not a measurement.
{"formula": "Sr2CaWO6", "space_group": "P2_1/c", "property": "the gap and the moments in a hybrid functional", "method": {"name": "a hybrid functional, starting from the crystal as relaxed in r²SCAN", "program": "dft", "settings": {"hybrid": "r2SCAN0"}, "run_in": "r²SCAN0", "as_run": ["The DFT code calculated the crystal as relaxed in r²SCAN, with no atom moved, in r²SCAN0, which has 25% exact exchange at every range, with the rest of exchange and correlation from r²SCAN."], "in_general": "Bands and any moments are made self-consistent in the hybrid from the ground state's magnetic order, with atoms held and without spin–orbit coupling. The less a crystal screens, the more exact exchange it needs. In our tests against 125 nonmagnetic solids' measured gaps, HSE06 was mostly nearer where PBE0 gave under 5 eV, which averaged 0.5 too wide. PBE0 was nearer above. Beyond 6.5 eV both fell short. The DFT code gives the levels and the moments, and our own scripts find the band edges among them."}, "notes": ["The DFT code calculated the crystal as relaxed in r²SCAN, with no atom moved, in r²SCAN0, which has 25% exact exchange at every range, with the rest of exchange and correlation from r²SCAN."], "values": {"band_gap_by_r²SCAN0_in_eV": 5.68}, "structure": {"cell": {"a": 5.759, "b": 5.876, "c": 10.026, "beta": 125.22}, "sites": [["Sr", "4e", 0.2391, 0.0426, 0.7485], ["Ca", "2a", 0, 0, 0], ["W", "2d", 0.5, 0, 0.5], ["O", "4e", 0.1918, 0.1874, 0.4602], ["O", "4e", 0.2691, 0.7325, 0.4524], ["O", "4e", 0.3557, 0.0271, 0.2733]], "relaxed_in": "r²SCAN", "starting_structure": "a measured one from the Crystallography Open Database"}, "notes_on_the_results": {"notes": ["Band gap (r²SCAN0): 5.68 eV, indirect, from a point near k = (0.02, 0.37, 0.22) to Γ. The least direct gap is 5.73 eV, at Γ. r²SCAN's own gap is 3.59 eV, and its least direct gap is 3.63 eV. Here k is in the reciprocal axes of the conventional cell."]}, "run_times": {"this_calculation": ["r²SCAN0 single point with band energies (20 atoms, 24 k-points, bands at 8 k-points): 31 s on 16 vCPUs (AMD EPYC)."]}}